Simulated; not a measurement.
{"formula": "CaBi2", "space_group": "Cmcm", "property": "relaxed structure and ground state", "method": {"name": "BLYP", "program": "dft", "in_general": "The crystal is relaxed with density functional theory in a plane-wave PAW code, using BLYP, a GGA functional, with spin. DFT starts from a learned potential's guess (PET-MAD or PET-OMat) where that lies near the starting structure, and from the starting structure too where the guess goes far. A few collinear magnetic orders are tried wherever a moment survives, and the relaxation keeps the starting symmetry unless such an order lowers it. All this is at 0 K, for perfectly ordered crystals, without zero-point energy, spin–orbit coupling, a Hubbard U or long-range dispersion forces."}, "values": {"volume_Å3_per_atom": 33.89, "density_g_per_cm3": 7.48, "formation_energy_eV_per_atom": -0.503, "band_gap_eV": 0.0, "magnetic_order": "none"}, "structure": {"cell": {"a": 4.848, "b": 17.993, "c": 4.662}, "sites": [["Ca", "4c", 0, 0.1024, 0.25], ["Bi", "4c", 0, 0.4377, 0.25], ["Bi", "4c", 0, 0.7396, 0.25]], "relaxed_in": "BLYP", "starting_structure": "a measured one from the Crystallography Open Database", "before_relaxation": {"space_group": "Cmcm", "cell": {"a": 4.697, "b": 17.069, "c": 4.613}, "sites": [["Ca", "4c", 0, 0.0974, 0.25], ["Bi", "4c", 0, 0.4342, 0.25], ["Bi", "4c", 0, 0.7449, 0.25]]}}, "measured": ["Measured at an unlisted temperature: a = 4.697 Å, b = 17.069 Å and c = 4.613 Å (Winiarski et al., Physical Chemistry Chemical Physics, 2016; COD 7226121). The relaxed volume is 10.0% larger. In the measured cell, the relaxed fractional coordinates put every atom within 0.09 Å of its measured place. One Ca atom's 2 nearest Ca in the measured crystal lie at a mean of 4.05 Å, and in the relaxed one the same atoms lie at a mean of 4.36 Å. Either the calculation or the measurement may be at fault, since published coordinates are often much less sure than the cell."], "notes_on_the_results": {"notes": ["Relaxed CaBi₂: space group Cmcm, 6 atoms in the primitive cell, 33.89 Å³ per atom, 7.48 g/cm³", "Neighbours: Ca has 10 Bi at 3.44 to 3.83 Å. Bi1 has 2 Bi at 3.23 Å and 6 Ca (4 at 3.44 and 2 at 3.83 Å). Bi2 has 4 Bi at 3.38 Å and 4 Ca (2 at 3.46 and 2 at 3.68 Å).", "Formation energy: −0.503 eV per atom, from fcc Ca (space group Fm-3m) and rhombohedral Bi (space group R-3m).", "Magnetism: no moments survive from a start with parallel spins.", "Band gap (BLYP): none, so it is a metal. The density of states at the Fermi level, averaged over about 0.1 eV, is 0.35 per eV per atom."]}, "run_times": {"this_calculation": ["BLYP single point, 4 runs (6 atoms): from 5 s (168 k-points, light settings) to 10 s (448 k-points) on 4 vCPUs (AMD EPYC), summing to 28 s.", "BLYP relaxation (6 atoms, 224 k-points, 7 steps): 23 s on 4 vCPUs (Intel Xeon).", "BLYP relaxation (6 atoms, 448 k-points, 6 steps): 8 s on 16 vCPUs (AMD EPYC).", "BLYP single point with band energies (6 atoms, 280 k-points, bands at 214 k-points): 13 s on 4 vCPUs (AMD EPYC).", "Together these used 6.4 vCPU-minutes."]}}